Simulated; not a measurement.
{"formula": "Ba2Pd4CuGe3", "space_group": "P-4m2", "property": "optical response and colour of a metal", "method": {"name": "r²SCAN", "program": "dft", "known_error": "In our tests on 21 metals, its reflectance near 633 nm missed the measured one by 4 percentage points in the median, but by 19 to 28 in copper, TiN and AuAl₂, and in an earlier test by 38 in VN."}, "notes": ["The spectrum is that of independent particles, without local fields or spin–orbit coupling. The free electrons' damping isn't calculated, but taken as 0.1 eV. The transitions between bands are smeared by 0.1 eV, and their lifetimes, which would smooth peaks and dips, are left out.", "A reflectance is a flat surface's at normal incidence, and the colour is that of its mirror reflection in daylight. They and ε are means over polarisations. The film is free-standing and has that mean ε, and the sunlight is AM1.5G. The sphere is far smaller than the wavelength, and a value for a range is a mean over photon energy. The dip is the lowest clear local minimum from 390 to 750 nm, and its place is only rough.", "The lowest plasmon is taken as the first energy at which ε₁ rises through zero with an ε₂ under 2, or under 5 if that zero is sharp. The strongest peak of energy loss can lie far higher. Over 8 eV ε₁ often grazes zero, so the plasmon can be many eV wide, and another zero could have counted. Its energy hasn't been tested against measurement."], "values": {"unscreened_plasma_energy_of_free_electrons_eV": 4.39, "least_unscreened_plasma_energy_over_polarisations_eV": 3.0, "polarisation_of_plasmon_and_onset": "across c", "lowest_plasmon_eV": 12.06, "interband_onset_eV": null, "reflectance_percent": {"450 nm": 34, "550 nm": 51, "633 nm": 56, "650 nm": 57}, "permittivity_at_633_nm": {"ε1": -5.2, "ε2": 11}, "dip_in_reflectance": {"wavelength_nm": 450, "reflectance_percent": 34}, "interband_ε2": {"0.5 eV": 72, "0.75 eV": 41, "1 eV": 26, "1.25 eV": 18, "1.5 eV": 15, "2 eV": 11, "3 eV": 8.6, "5 eV": 5.9}, "plasmonic_quality_−ε1/ε2_at_633_nm": 0.47, "colour_CIELAB": {"L*": 77, "a*": -1, "b*": 15, "C*": 15}, "sunlight_absorbed_by_an_opaque_piece_percent": 39, "daylight_through_a_10_nm_film_percent": 42, "width_of_hyperbolic_range_eV": 0.0, "absorption_of_a_small_sphere_in_water_um2_per_um3": {"400 to 700 nm": 28, "700 to 1350 nm": 7.0}, "mean_interband_ε2_from_800_to_2500_nm": 31}, "structure": {"cell": {"a": 4.462, "c": 10.416}, "sites": [["Ba", "2g", 0, 0.5, 0.2568], ["Pd", "1a", 0, 0, 0], ["Pd", "1b", 0.5, 0.5, 0], ["Pd", "2g", 0, 0.5, 0.6242], ["Cu", "1c", 0.5, 0.5, 0.5], ["Ge", "1d", 0, 0, 0.5], ["Ge", "2g", 0, 0.5, 0.8817]], "relaxed_in": "r²SCAN", "starting_structure": "a calculated one from the Alexandria database"}, "ground_state": {"method": "r²SCAN", "program": "dft", "energy_above_hull_meV_per_atom": 73, "magnetic_order": "none"}, "notes_on_the_results": {"notes": ["The free electrons' plasma energy is 4.39 eV (4.9 across c and 3.0 along c). The plasmon is given for light polarised across c, where the crystal conducts best. That polarisation's ε₁ first rises through zero at 2.69 eV, but with an ε₂ of 6.9 that is too damped to count as a plasmon. The lowest zero that is sharp, or has little loss, is the plasmon at 12.06 eV.", "Up to 8 eV, the mean ε₂ of the transitions between bands has a local peak of 8.6 at 3.0 eV. For light polarised across c, the ε₂ of the transitions between bands is already over 1 at 0.3 eV, the lowest energy that is looked at, so no onset is given. A clear window, in which it stays under 1 just above the plasmon, is looked for only where the plasmon lies under 5 eV.", "At 633 nm, depending on the polarisation, it reflects 54% across c and 59% along c, a contrast of 5 points.", "Between 0.5 and 5 eV, a small sphere of it in water absorbs with its most prominent peak at 2.60 eV, where its cross-section for each volume is 38 μm² per μm³ and ε is −1.8 + 6.0i for the polarisation that absorbs most. By 5 eV that cross-section has risen further, to 60. The sphere's plasmon needs ε₁ near −3.5 and a small ε₂.", "From 2.95 eV to 4.02 eV, ε₁ is negative for one polarisation and positive for another, and that is the widest of several such stretches. But to count as hyperbolic it has to be larger in size than ε₂ in both, and no such range is 0.05 eV wide. Within that stretch it comes nearest at 3.45 eV, where ε is −1.3 + 6.8i across c and 1.0 + 5.3i along c."]}, "run_times": {"this_property": ["r²SCAN single point with independent-particle optics (10 atoms, 294 k-points, 147-point k-mesh for the optics, 171 bands, k·p interpolation between the k-points): 93 s on 4 vCPUs (AMD EPYC)."]}}